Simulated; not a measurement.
{"formula": "Tl4TeO5", "space_group": "P-1", "property": "Bader charges", "method": {"name": "r²SCAN, with Bader's analysis of the density", "program": "our DFT code", "known_error": "In our tests on over 100 crystals, our DFT code's and VASP's mean charges of an element differed by 0.01 e in the median, and by about 0.3 e at most, in perchlorates, where our DFT code's match a calculation with all the electrons."}, "notes": ["Sites are numbered by element in the order of the structure's list, and are given only where an element's atoms differ by 0.05 e or more.", "A Bader charge is not an oxidation state: in a salt it's usually smaller, and in an alloy it also counts how the atoms share the space.", "Our own script averages the atoms' charges, and gives any maximum of the density on a bond between two like atoms of a non-metal or metalloid to those atoms.", "The values leave out spin–orbit coupling.", "The remaining notes are on the crystal's structure and ground state.", "The gap in r²SCAN is typically 20 to 30% too narrow, by our tests."], "caution": "The crystal's structure or ground state is in some doubt; see the notes after the results.", "structure": {"cell": {"a": 6.133, "b": 7.589, "c": 8.805, "alpha": 101.97, "beta": 103.51, "gamma": 102.37}, "sites": [["Tl", "1a", 0, 0, 0], ["Tl", "1f", 0.5, 0, 0.5], ["Tl", "2i", -0.0183, 0.3555, 0.785], ["Tl", "2i", -0.0012, 0.8158, 0.6145], ["Tl", "2i", 0.5019, 0.2272, 0.9266], ["Te", "2i", 0.484, 0.5527, 0.6825], ["O", "2i", 0.2428, 0.6232, 0.7667], ["O", "2i", 0.3207, 0.2963, 0.6467], ["O", "2i", 0.3035, 0.5319, 0.448], ["O", "2i", 0.3185, 0.4531, 0.1143], ["O", "2i", 0.3502, 0.1953, 0.2849]], "relaxed_in": "r²SCAN", "starting_structure": "a calculated one from the Open Quantum Materials Database"}, "values": {"mean_charges_e": {"Tl": 0.7, "Te": 3.31, "O": -1.22}, "charges_of_unlike_sites_e": {"Tl1": 0.65, "Tl2": 0.71, "Tl3": 0.71, "Tl4": 0.72, "Tl5": 0.69}, "mean_basin_volumes_Å3": {"Tl": 27.2, "Te": 9.0, "O": 13.9}}, "ground_state": {"method": "r²SCAN", "program": "our DFT code", "energy_above_hull_meV_per_atom": 34, "magnetic_order": "none"}, "notes_on_the_results": {"notes": ["The remaining notes are on the crystal's structure and ground state.", "The crystal's relaxation moved far from the starting structure.", "Another structure of this formula, one from our own calculations in space group I4/m, lies 27 meV per atom below the crystal."]}, "run_times": {"this_property": ["Our DFT code, r²SCAN single point with Bader charges (20 atoms, 120 k-points): 28 s on 16 vCPUs (Intel Xeon)."]}}